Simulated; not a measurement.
{"formula": "Y11Fe4Ga9", "space_group": "Cmmm", "property": "electric field gradients and quadrupole couplings", "method": {"name": "r²SCAN", "program": "dft", "known_error": "In our tests on 74 crystals, none a known magnet or with a U, 83 quadrupole couplings lay typically 10% from the measured ones, but small ones can be far off, and in four salts with nearly degenerate d orbitals Fe's Mössbauer splittings were mostly 1.6 to 3 times too large."}, "notes": ["The gradients are for atoms at rest. Vzz is the tensor's principal value of largest size. A coupling is the size of eQVzz/h, for the isotope's tabulated quadrupole moment Q (Stone, IAEA, INDC(NDS)-0833, 2021). A site's number counts its element's sites in the structure's order.", "The gradients are those of the magnetic state, whose order, uneven filling of the orbitals or slight distortion can give a site a gradient or an asymmetry that the structure's symmetry forbids. Where it makes a site's atoms differ, the largest is given. An NQR line leaves out the hyperfine field of that order, which would split it.", "The remaining notes are on the crystal's structure and ground state.", "r²SCAN puts the magnetic metals Cr, Fe and Co too low in energy beside many of their compounds, so one that has been made can seem unstable, most of all where that element is among its competing phases.", "r²SCAN can give a metal moments that are too large, or that the real one lacks, and can choose the wrong order."], "caution": "Some of these results are doubtful; see the notes after them.", "structure": {"cell": {"a": 13.646, "b": 20.437, "c": 3.679}, "sites": [["Y", "2a", 0, 0, 0], ["Y", "4g", 0.3007, 0, 0], ["Y", "4i", 0, 0.1697, 0], ["Y", "4i", 0, 0.3702, 0], ["Y", "8p", 0.2437, 0.1696, 0], ["Fe", "8q", 0.1476, 0.4025, 0.5], ["Ga", "2c", 0.5, 0, 0.5], ["Ga", "8q", 0.1033, 0.2694, 0.5], ["Ga", "8q", 0.1494, 0.0704, 0.5]], "relaxed_in": "r²SCAN", "starting_structure": "a guess, made by putting other elements into a known structure and scaling its cell"}, "values": {"sites": {"Y1": {"Vzz_1e21_V_per_m2": 6.06, "asymmetry": 0.25}, "Y2": {"Vzz_1e21_V_per_m2": 4.58, "asymmetry": 0.81}, "Y3": {"Vzz_1e21_V_per_m2": 3.74, "asymmetry": 0.01}, "Y4": {"Vzz_1e21_V_per_m2": 4.46, "asymmetry": 0.68}, "Y5": {"Vzz_1e21_V_per_m2": 3.97, "asymmetry": 0.93}, "Fe": {"Vzz_1e21_V_per_m2": 2.28, "asymmetry": 0.34}, "Ga1": {"Vzz_1e21_V_per_m2": 9.62, "asymmetry": 0.08, "Vzz_axis": "along c", "isotope": "69Ga", "quadrupole_coupling_size_MHz": 39.8, "highest_NQR_line_MHz": 19.9}, "Ga2": {"Vzz_1e21_V_per_m2": -5.26, "asymmetry": 0.47, "Vzz_axis": "towards a neighbouring Fe", "isotope": "69Ga", "quadrupole_coupling_size_MHz": 21.7, "highest_NQR_line_MHz": 11.3}, "Ga3": {"Vzz_1e21_V_per_m2": -4.87, "asymmetry": 0.34, "Vzz_axis": "towards a neighbouring Fe", "isotope": "69Ga", "quadrupole_coupling_size_MHz": 20.1, "highest_NQR_line_MHz": 10.3}}}, "ground_state": {"method": "r²SCAN", "program": "dft", "energy_above_hull_meV_per_atom": 183, "magnetic_order": "antiferromagnetic"}, "notes_on_the_results": {"notes": ["By Löwdin's projections, Ga1's p orbital along the axis of Vzz holds 0.69 electrons, and the two across it 0.96 each on average; Ga2's p orbital along the axis of Vzz holds 0.91 electrons, and the two across it 0.77 each on average; Ga3's p orbital along the axis of Vzz holds 0.89 electrons, and the two across it 0.77 each on average. These counts move charge from anions to cations, so they compare only between sites with like neighbours, and to about 0.03 electron. In our tests such counts followed large changes of a gradient, but not always those of about 10%.", "At Y1, Y2, Y3, Y4, Y5 and Fe, a coarser mesh of k-points may change the gradient by up to a quarter, or by 0.04 × 10²¹ V/m² where it is small.", "Where the asymmetry is near 1, Vzz's sign and axis say little."]}, "run_times": {"this_property": ["r²SCAN single point with electric field gradients, 2 runs (48 atoms, spin-polarised): 4.2 min (48 k-points) and 5.5 min (96 k-points) on 16 vCPUs (Intel Xeon).", "r²SCAN single point (48 atoms, 84 k-points, spin-polarised): 4.7 min on 16 vCPUs (Intel Xeon).", "Together these used 3.8 vCPU-hours."]}}